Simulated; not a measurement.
{"formula": "NH4AuWSe4", "space_group": "I-4", "property": "relaxed structure and formation energy", "method": {"name": "r²SCAN+rVV10", "program": "dft", "known_error": "On molecular and organic crystals with hydrogen in our tests, none with a Hubbard U, it put 14 formation energies 0.1 eV per atom below their measured enthalpies, and made volumes 5% too small, on average. Its competing phases and elements may have used any of our builds. Put on one zero, their energies agreed within 0.13 meV per atom in nine of ten, but about one magnetic run in fifty ended in another state."}, "notes": ["A learned potential took the relaxation's first steps, and DFT finished it. No distortion of lower symmetry was looked for, except any that an order of spins or orbitals brings, so the crystal may be unstable against one.", "The values with spin–orbit coupling rest on a further run, with no atom moved. All the others leave it out.", "The hull is built from a list of measured and predicted phases of these elements, in the same method. Most of those were relaxed by a learned potential and then loosely by DFT, which in a few left the potential's cell as it was.", "In our tests the cohesive energies of 22 transition metals missed by 0.4 eV per atom on average, and a compound carries its elements' errors in proportion.", "The formation energy leaves out zero-point energy, which matters with so much hydrogen, and in our tests those of compounds rich in N–H bonds lay 0.06 to 0.19 eV per atom below their measured enthalpies.", "Our list of phases has no other structure of this formula, so none was compared.", "The gap in r²SCAN+rVV10 is typically 20 to 30% too narrow, by our tests."], "values": {"formation_energy_eV_per_atom": -0.317, "energy_above_hull_meV_per_atom": 45, "cohesive_energy_eV_per_atom": 3.69, "band_gap_eV": 1.19, "gap_is_direct": false, "least_direct_gap_eV": 1.56, "density_g_per_cm3": 6.01, "volume_Å3_per_atom": 17.96, "magnetic_order": "none", "formation_energy_with_spin_orbit_eV_per_atom": -0.313, "band_gap_with_spin_orbit_eV": 1.16, "least_direct_gap_with_spin_orbit_eV": 1.52, "dimensions_of_bonding": 1, "is_polar": false, "nearest_neighbours_Å": {"N–H": 1.03, "W–Se": 2.35, "Au–Se": 2.59}, "neighbours": {"N": "4 H at 1.03 Å", "H": "1 N at 1.03 Å, facing 1 Se at 2.74 Å (N–H···Se 137°)", "Au": "4 Se at 2.59 Å and 2 W at 2.89 Å [AuSe₄ tetrahedron, angles 101 to 114°]", "W": "4 Se at 2.35 Å and 2 Au at 2.89 Å [WSe₄ tetrahedron, angles 106 to 116°]", "Se": "1 W at 2.35 Å and 1 Au at 2.59 Å (W–Se–Au 71°)"}, "lowest_mixture_of_other_formulas": [{"formula": "(NH4)2WSe4", "space_group": "Pnma", "share_of_atoms": 0.682, "formation_energy_eV_per_atom": -0.385, "structure_is_by_analogy": true}, {"formula": "AuSe", "space_group": "C2/m", "share_of_atoms": 0.182, "formation_energy_eV_per_atom": -0.088, "structure_is_from": "the Materials Project"}, {"formula": "WSe2", "space_group": "P6_3/mmc", "share_of_atoms": 0.136, "formation_energy_eV_per_atom": -0.614, "structure_is_from": "the Materials Project"}], "energy_above_that_mixture_meV_per_atom": 45}, "structure": {"cell": {"a": 8.268, "c": 5.78}, "sites": [["N", "2a", 0, 0, 0], ["H", "8g", 0.0427, 0.0931, 0.8992], ["Au", "2c", 0, 0.5, 0.25], ["W", "2d", 0, 0.5, 0.75], ["Se", "8g", 0.1229, 0.708, 0.5346]], "relaxed_in": "r²SCAN+rVV10", "before_relaxation": {"source": "a calculated one from the Open Quantum Materials Database", "space_group": "I-4", "cell": {"a": 8.479, "c": 5.849}, "sites": [["N", "2a", 0, 0, 0], ["H", "8g", 0.0344, 0.095, 0.8999], ["Au", "2c", 0, 0.5, 0.25], ["W", "2d", 0, 0.5, 0.75], ["Se", "8g", 0.1281, 0.7002, 0.5348]]}}, "notes_on_the_results": {"notes": ["Through its 4 Se, Au shares edges with 2 W. Through its 4 Se, W shares edges with 2 Au. That count leaves out N.", "The strongest bonds, judged by their lengths, form chains and separate NH₄ groups, and the shortest contact between those is H–Se at 2.74 Å. Between atoms other than H it is N–Se at 3.57 Å.", "The formation energy is relative to N₂ molecules, H₂ molecules, fcc Au, bcc W and trigonal Se.", "No moments survive from a start with parallel spins.", "The band gap is indirect, from a point near k = (0.5, 0.25, 0.5) to the zone-boundary point k = (1, 0, 0). The least direct gap lies at a point near k = (1, 0, 0.25). Here k is in the reciprocal axes of the conventional cell."]}, "run_times": {"relaxation_and_ground_state": ["The learned potential PET-MAD, first guess at the structure, which DFT may not use (11 atoms): 10 s on 4 vCPUs (AMD EPYC).", "r²SCAN+rVV10 single point, 2 runs (11 atoms): 9 s (32 k-points) and 20 s (45 k-points, spin-polarised) on 4 vCPUs (Intel Xeon).", "r²SCAN+rVV10 relaxation (11 atoms, 45 k-points, 7 steps): 26 s on 4 vCPUs (Intel Xeon).", "r²SCAN+rVV10 relaxation (11 atoms, 256 k-points, 2 steps): 13 s on 16 vCPUs (Intel Xeon).", "r²SCAN+rVV10 single point with band energies, 2 runs (11 atoms, 45 k-points): 19 s (bands at 34 k-points) and 25 s (bands at 42 k-points) on 4 vCPUs (Intel Xeon).", "r²SCAN+rVV10+SOC single point with band energies (11 atoms, 32 k-points, bands at 12 k-points): 11 s on 16 vCPUs (Intel Xeon).", "Together these used 14 vCPU-minutes."]}}